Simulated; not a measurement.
{"film": "amorphous InGaZnO₄ of low density (5.24 g/cm³)", "defect": "an oxygen vacancy", "method": "Plane-wave PAW DFT in VASP 6.6.1, with the potentials In_d, Ga_d_GW, Zn, O and H, at 450 eV, in a periodic amorphous cell of about 72 metal atoms, made self-consistent at the one k-point (¼, ¼, ¼). Each run begins with a rough one in PBEsol, which in a charged cell gives a BRMIX warning, as it starts from neutral atoms. Every run is a single point at a structure that r²SCAN relaxed in our DFT code, in a cell that a learned potential had quenched. A defect's structure is a minimum from a search about one site. It needn't be the lowest there, nor its charge the stable one. The cell has one defect for about 100 O, and a uniform background cancels any charge. Its O are matched to the perfect film's by the least movement, which also names any vacant site, and a distance from the defect is from the nearest of that site and its H. r²SCAN and LAK are meta-GGAs, and HSE06 is a screened hybrid. A shift is a core electron's binding energy, as XPS sees it, less its element's mean in the perfect cell. An initial-state shift has no hole, and is that of the depth of r²SCAN's 1s level, for the metals too. A shift with the hole comes from the cost in total energy of taking an electron from one atom's O 1s, In 3d, Ga 2p or Zn 2p shell and out of the cell, while the valence electrons relax, without spin, and the atoms and the other core electrons are held. That cost less the 1s level's depth is set against its mean over eight O, or two atoms of that metal, drawn at random from the perfect cell, and the difference is added to the initial-state shift. A defect's cell is aligned with the perfect one on the levels of the half of the atoms that lie furthest from the defect. The atoms described are any hydroxyl's O, the nearest metal to any H on metal and, where electrons are trapped, the nearby metal or pair of metals whose spheres gain most s electrons in r²SCAN. Beside an H, those must also match the metals that hold the electrons in our DFT code. If that leaves no O or no metal, the most changed one is added, which is that within 4 Å whose 1s level the defect moves most, up or down. In, Ga and Zn count as bonded to O within 2.65, 2.35 and 2.5 Å, and to H within 2.45, 2.2 and 2.25, and H to O within 1.3.", "film's_making": "The film is modelled by 8 cubic, periodic and stoichiometric cells of 168 atoms, with no surface and no hydrogen of their own. A learned potential cooled each from a melt, at 10 K/ps from 1,900 to 700 K, in a swollen box that it then released, which left it less dense, with wider voids. r²SCAN relaxed the cells to zero pressure, though a cube keeps a shear stress of about 1 GPa, and aged them: it put a vacancy (neutral, and +2) or a proton at each O, or a hydride beside each metal atom, relaxed, undid that and relaxed again, and kept any form that was over 0.04 eV lower with no O–O or metal–metal bond. A wider search can still find lower ones. A sputtered or ALD film isn't made so, and its structure may differ.", "known_errors": "An initial-state shift can have the wrong sign beside a defect: in our first 450 or so defects, r²SCAN's hole added 0.4 to 1.0 eV at a hydroxyl, and took 0.3 to 1.0 eV from a metal with trapped electrons, 0.2 ± 0.1 from a hydride's metal and 0.1 ± 0.2 from an O beside a vacancy. Beside a charged defect that was alone, with no free carriers, the shifts would be roughly 0.2 eV higher for each positive charge and lower for each negative one, which can be 100% of them, and that isn't added. The few drawn atoms leave the zero of the shifts with a hole unsure by about 0.04 eV, or 8% of a shift of 0.5 eV. In five defects' cells, a cutoff of 600 eV or four k-points moved r²SCAN's shifts by at most 0.01 eV, or 2% of their mean size. Between gases, such shifts were within about 5% of those of PySCF with all electrons, though each metal had only two or three gases. No larger cell was tried, and no second code has repeated a film.", "lab_check": "Against hydroxyls' measured O 1s shifts in eight crystalline hydroxides and oxyhydroxides, r²SCAN's were 14% (0.16 eV) off on average, mostly too small, which passes our bar of 25%. LAK's and HSE06's were 12% off. In amorphous InGaZnO₄, ZnGa₂O₄ and ZnAl₂O₄, seven separations of O 1s from a metal's line, less the same in that metal's own oxide, were 92% (0.23 eV) off in r²SCAN, which misses that bar, though the sources themselves scatter by 0.1 to 0.3 eV. The shifts of metal–metal bonds in GaSe and InSe had the right sign and were 33% too small, but are too few for a test. No shift at a vacancy or a hydride was checked.", "series": "XPS shifts: oxygen vacancies in amorphous InGaZnO₄ of low density (5.24 g/cm³)", "cell": {"name": "cell 3, site 79", "atoms_with_no_defect": "In24 Ga24 Zn24 O96", "side_Å": 13.47, "film's_density_g/cm³": 5.24}, "charge": "+2", "metals_about_the_vacant_site_in_the_perfect_film": "In3Zn", "atoms_within_4_Å_of_the_defect_or_described_below,_by_their_numbers_in_this_cell,_xyz_in_Å": "the vacant site: 0.00 0.00 0.00; O 146: -1.71 0.18 -0.97; In 1: -1.25 -1.77 -1.01; In 22: -1.92 1.77 0.45; O 80: 2.01 1.75 -0.14; Zn 69: 1.66 1.04 -1.94; O 128: 0.35 -2.78 -0.26; O 78: 2.35 -0.83 -1.61; O 153: -0.48 2.48 1.75; In 11: 2.67 0.71 1.54; O 154: -0.84 2.90 -0.97; Zn 52: 0.59 3.21 0.34; In 21: 2.41 -2.35 -0.25; In 6: -1.73 1.39 -2.62; O 108: 2.84 -1.33 1.53; O 97: 0.24 1.37 -3.23; O 121: -3.12 0.53 1.54; O 75: -2.74 -2.43 0.31; Zn 56: -0.33 1.70 3.46; O 90: 1.77 1.20 3.35", "about_this_form": ["The film doesn't go back once this defect is undone, so its changes include a lasting rearrangement."], "atoms": [{"line": "O 1s of atom 90", "is": "the most changed O within 4 Å", "neighbours_(and_how_many_O_each_metal_has)": "Zn at 1.90 Å (4 O), In at 2.08 Å (4 O), Zn at 2.16 Å (4 O), In at 2.23 Å (5 O)", "from_the_defect_Å": 3.98, "in_the_perfect_film": "Zn at 1.89 Å (4 O), In at 2.02 Å (5 O), In at 2.09 Å (5 O)", "moved_from_there_Å": 0.33, "initial-state_shift_in_r²SCAN_eV": 0.19, "of_which_the_change_from_the_perfect_film_eV": 0.62, "shift_with_the_hole_eV": {"r²SCAN": -0.12, "LAK": -0.15, "HSE06": -0.13}}, {"line": "Zn 2p of atom 56", "is": "the most changed metal within 4 Å", "neighbours": "O at 1.88, 1.92, 2.03 and 2.16 Å; nearest metal In at 3.09 Å", "from_the_defect_Å": 3.86, "in_the_perfect_film": "O at 1.89, 1.96, 1.97 and 2.18 Å; nearest metal Ga at 2.84 Å", "moved_from_there_Å": 0.41, "initial-state_shift_in_r²SCAN_eV": -0.74, "of_which_the_change_from_the_perfect_film_eV": -0.49, "shift_with_the_hole_eV": {"r²SCAN": -0.73, "LAK": -0.75, "HSE06": -0.8}}], "other_atoms_within_4_Å": {"columns": "the atom (and its neighbours), its distance from the defect in Å, its initial-state shift in r²SCAN, and the change in that from the perfect film, in eV", "rows": ["O 146 (In3) 1.97 -0.11 0.06", "In 1 (4 O, was 5 O) 2.39 0.24 0.23", "In 22 (5 O, was 6 O) 2.65 -0.64 -0.18", "O 80 (InZn3) 2.67 0.35 0.36", "Zn 69 (4 O) 2.76 0.00 0.15", "O 128 (In2Zn) 2.81 -0.06 0.26", "O 78 (InGaZn) 2.96 -0.34 0.02", "O 153 (InZn2, was In2Zn2) 3.08 -0.74 -0.54", "In 11 (4 O, was 5 O) 3.16 0.36 0.34", "O 154 (In2Zn2, was InZn2) 3.17 -0.83 -0.33", "Zn 52 (4 O) 3.28 -0.36 -0.29", "In 21 (5 O) 3.37 0.03 0.06", "In 6 (5 O, was 4 O) 3.43 -0.35 -0.33", "O 108 (In3) 3.49 0.13 0.19", "O 97 (In2Zn2, was In2Zn) 3.52 -0.40 -0.17", "O 121 (In3, was In4) 3.52 -0.36 -0.29", "O 75 (In2Ga) 3.68 0.32 0.07"]}, "initial-state_shifts_in_r²SCAN_of_the_cell's_95_O": {"mean_change_from_the_perfect_film_of_the_11_within_4_Å_eV": 0.02, "greatest_eV": {"here": 1.07, "at_the_same_sites_in_the_perfect_film": 1.15}, "number_over_+0.8_eV": {"here": 6, "at_the_same_sites_in_the_perfect_film": 4}}, "rough_addition_to_the_shifts_beside_the_defect_if_it_were_alone,_with_no_background_or_free_carriers,_as_a_point_charge_in_the_film's_calculated_static_permittivity_eV": 0.49, "mean_seconds_for_one_hole_on_16_vCPUs,_with_the_last_two_starting_from_r²SCAN's_orbitals": {"the start in PBEsol": 241, "r²SCAN": 412, "LAK": 446, "HSE06": 2308}, "run_times": ["r²SCAN ground state, with core levels and field gradients, in VASP, 2 runs (167 to 168 atoms): 658 to 925 s each on 16 vCPUs (AMD EPYC, Intel Xeon).", "single points with a core hole in r²SCAN, then LAK, then HSE06, in VASP, 2 runs (167 atoms): 2,952 to 3,864 s each on 16 vCPUs (AMD EPYC).", "LAK ground state, with core levels and field gradients, in VASP (167 atoms): 797 s on 16 vCPUs (AMD EPYC).", "HSE06 ground state, with core levels and field gradients, in VASP (167 atoms): 2,448 s on 16 vCPUs (AMD EPYC)."]}